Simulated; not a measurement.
{"formula": "Li3TlIn2O6", "space_group": "C2/m", "property": "Bader charges", "method": {"name": "r²SCAN, with Bader's analysis of the density", "program": "our DFT code", "known_error": "In our tests on over 100 crystals, our DFT code's and VASP's mean charges of an element differed by 0.01 e in the median, and by about 0.3 e at most, in perchlorates, where our DFT code's match a calculation with all the electrons."}, "notes": ["A Bader charge is not an oxidation state: in a salt it's usually smaller, and in an alloy it also counts how the atoms share the space.", "Our own script averages the atoms' charges, and gives any maximum of the density on a bond between two like atoms of a non-metal or metalloid to those atoms.", "The values leave out spin–orbit coupling.", "The remaining notes are on the crystal's structure and ground state.", "The gap of an oxide of Zn, Cd, In or tetravalent Sn in r²SCAN is often half the real one."], "structure": {"cell": {"a": 5.559, "b": 9.675, "c": 5.337, "beta": 109.87}, "sites": [["Li", "2a", 0, 0, 0], ["Li", "4g", 0, 0.3248, 0], ["Tl", "2d", 0, 0.5, 0.5], ["In", "4h", 0, 0.1663, 0.5], ["O", "4i", 0.2327, 0, 0.7428], ["O", "8j", 0.2479, 0.1734, 0.2573]], "relaxed_in": "r²SCAN", "starting_structure": "a calculated one from the Alexandria database"}, "values": {"mean_charges_e": {"Li": 0.91, "Tl": 1.51, "In": 1.88, "O": -1.33}, "mean_basin_volumes_Å3": {"Li": 3.4, "Tl": 15.1, "In": 11.4, "O": 14.5}}, "ground_state": {"method": "r²SCAN", "program": "our DFT code", "energy_above_hull_meV_per_atom": 31, "magnetic_order": "none"}, "run_times": {"this_property": ["Our DFT code, r²SCAN single point with Bader charges (12 atoms, 288 k-points): 17 s on 4 vCPUs (AMD EPYC)."]}}